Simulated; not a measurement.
{"formula": "WCrIr6", "space_group": "P4/mmm", "property": "plasma frequency and Fermi velocity", "method": {"name": "r²SCAN", "program": "The DFT code and BoltzTraP2 26.3.1", "known_error": "In our tests on 28 metals, its plasma frequencies missed the measured ones by 13% in the median and were mostly too high, most of all in the magnets Fe and FeSn, at 1.7 and 2.6 times the measured."}, "notes": ["BoltzTraP2 interpolated the bands from 1125 irreducible k-points. The sums over the Fermi surface are at 300 K, without spin–orbit coupling. The plasma frequency is Drude's, unscreened. All electrons are taken to have one mean free path λ, which isn't calculated. Correlations that make electrons heavier are left out.", "These are the figures of the magnetic order that is given, and can change much with that order.", "The remaining notes are on the crystal's structure and ground state.", "r²SCAN puts the magnetic metals Cr, Fe and Co too low in energy beside many of their compounds, so one that has been made can seem unstable, most of all where that element is among its competing phases.", "r²SCAN can give a metal moments that are too large, or that the real one lacks, and can choose the wrong order."], "structure": {"cell": {"a": 5.435, "c": 3.843}, "sites": [["W", "1a", 0, 0, 0], ["Cr", "1c", 0.5, 0.5, 0], ["Ir", "2f", 0, 0.5, 0], ["Ir", "4k", 0.2496, 0.2496, 0.5]], "relaxed_in": "r²SCAN", "starting_structure": "a calculated one from the Alexandria database"}, "values": {"plasma_frequency_eV": 5.74, "rms_fermi_velocity_1e5_m_per_s": 5.79, "resistivity_times_mean_free_path_1e-16_ohm_m2": 9.31, "lowest_plasma_frequency_eV": 5.7, "highest_plasma_frequency_eV": 5.76, "resistivity_times_mean_free_path_along_best_axis_1e-16_ohm_m2": 9.14, "resistivity_times_mean_free_path_along_worst_axis_1e-16_ohm_m2": 9.4, "spin_polarisation_of_current_percent": 17}, "ground_state": {"method": "r²SCAN", "program": "dft", "energy_above_hull_meV_per_atom": 2, "magnetic_order": "ferromagnetic"}, "notes_on_the_results": {"notes": ["The plasma frequency is 5.76 eV in the ab plane and 5.70 along c, with a root mean square of 5.74.", "The resistivity times λ is 9.40 × 10⁻¹⁶ Ω m² in the ab plane and 9.14 along c, with a harmonic mean of 9.31.", "The mean plasma frequency is 4.40 eV for the majority spin and 3.69 eV for the minority spin, which add in squares. In these sums the two spins have 0.39 and 0.14 states per eV and atom, with root-mean-square velocities of 5.17 and 7.24 × 10⁵ m/s. With one relaxation time, the current's spin polarisation is 17%, in favour of the majority spin."]}, "run_times": {"this_property": ["r²SCAN single point with band energies, 8 runs (8 atoms, 784 k-points, spin-polarised): from 12 s (bands at 80 k-points) to 29 s (bands at 320 k-points) on 16 vCPUs (AMD EPYC), summing to 2.7 min.", "BoltzTraP2, band interpolation and Boltzmann transport, 4 runs (8 atoms): from 13 s (16 bands, 80 irreducible k-points) to 28 s (18 bands, 1,125 irreducible k-points) on 4 vCPUs (AMD EPYC), summing to 68 s.", "Together these used 48 vCPU-minutes."]}}